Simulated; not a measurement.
{"formula": "Ca2Si5N8", "space_group": "Cc", "property": "thermal expansion", "method": {"name": "the quasi-harmonic approximation to first order (Grüneisen's relation), by finite displacements in r²SCAN", "program": "The DFT code for the forces and stresses, with our own scripts for the phonons and their sums", "known_error": "In our test of r²SCAN on 31 insulators without moments, mostly simple and all bonded in three dimensions, the mean coefficient near 300 K was typically 9% from the measured one, and nine in ten were within 20%, while the seven whose axes were compared, all uniaxial, were typically 1 × 10⁻⁶/K off along an axis and 4 at worst, which a crystal that expands more may exceed."}, "notes": ["The phonons are frozen waves at 2 special wavevectors, in supercells of up to 60 atoms, with the crystal pulled and pushed by up to 0.8%.", "The modes and the stiffness are kept as at 0 K, so above 300 K a real crystal's coefficient usually rises further than these do.", "The full quasi-harmonic approximation, which lets the crystal soften as it swells and here, as a simplification, takes each frequency as a straight line in the strain, tends to overshoot in insulators.", "The listed modes are at the volume of 0 K, and their Grüneisen parameters are for pressure from all sides. A single mode's is less sure than a group's, above all at a low frequency.", "Left out are defects, melting and other changes of phase, and any anharmonicity beyond the modes' shift with strain.", "A mean coefficient is over the directions, and at one temperature unless a range is named. The bulk moduli are Reuss's bound. Those at 0 and 300 K are the static lattice's at those temperatures' volumes, so they have only the softening that comes from swelling. The modes are grouped by frequency, and their Grüneisen parameters are weighted by heat capacity. Those, the thermal pressures and any compliances are at the volume of 0 K with zero-point motion, and the mean coefficient is the thermal pressure over three times the modulus there.", "Wavevectors q are in the reciprocal axes of the conventional cell.", "The remaining notes are on the crystal's structure and ground state.", "The gap in r²SCAN is typically 20 to 30% too narrow, by our tests."], "values": {"mean_linear_expansion_at_300_K_1e-6_per_K": 2.5, "expansion_by_axis_at_300_K_1e-6_per_K": {"a": 2.7, "b": 2.1, "c": 2.7}, "principal_expansions_at_300_K_1e-6_per_K": [2.1, 2.6, 2.9], "mean_linear_expansion_by_temperature_1e-6_per_K": {"100 K": 0.6, "200 K": 1.6, "300 K": 2.5, "400 K": 3.3, "500 K": 3.8, "700 K": 4.3, "1000 K": 4.7, "1300 K": 4.9}, "mean_linear_expansion_from_300_to_1000_K_1e-6_per_K": 4.0, "fully_quasi_harmonic_expansion_at_300_K_1e-6_per_K": 2.6, "mean_gruneisen_parameter_at_300_K": 0.63, "mean_frequency_by_third_of_the_modes_cm-1": {"lowest": 218, "middle": 499, "highest": 895}, "gruneisen_parameter_by_third_of_the_modes": {"lowest": 0.5, "middle": 0.6, "highest": 1.2}, "part_of_mean_expansion_by_third_of_the_modes_1e-6_per_K": {"lowest": 1.0, "middle": 0.8, "highest": 0.7}, "thermal_pressure_at_300_K_MPa_per_K": 1.3, "zero_point_swelling_percent_of_volume": 0.71, "volume_at_300_K_Å3_per_atom": 12.11, "density_at_300_K_g_per_cm3": 3.04, "static_bulk_modulus_GPa": 174, "bulk_modulus_at_0_K_GPa": 170, "bulk_modulus_at_300_K_GPa": 170, "heat_capacity_at_constant_pressure_at_300_K_J_per_K_mol_atoms": 15.0, "specific_heat_at_300_K_J_per_g_K": 0.679, "calculated_wavevectors": [{"at": "q = (0, 0, 1/2)", "percent_of_zone": 50.0, "modes_as_cm-1_and_gruneisen_parameter": [[90, -0.9], [90, -0.9], [103, 0.2], [103, 0.2], [115, 0.1], [115, 0.1], [149, 0.7], [149, 0.7], [157, 0.2], [157, 0.2], [188, 0.53], [188, 0.53], [194, 1.38], [194, 1.38], [219, 0.8], [219, 0.8], [235, 0.64], [235, 0.64], [248, 0.78], [248, 0.78], [259, 0.57], [259, 0.57], [280, 0.84], [280, 0.84], [309, 0.41], [309, 0.41], [323, 0.53], [323, 0.53], [341, 0.39], [341, 0.39], [357, 0.31], [357, 0.31], [381, 0.42], [381, 0.42], [394, 0.38], [394, 0.38], [407, 0.39], [407, 0.39], [422, 0.33], [422, 0.33], [432, 0.63], [432, 0.63], [457, 0.53], [457, 0.53], [474, 0.42], [474, 0.42], [490, 0.42], [490, 0.42], [532, 0.52], [532, 0.52], [582, 0.5], [582, 0.5], [617, 0.88], [617, 0.88], [636, 0.79], [636, 0.79], [646, 0.99], [646, 0.99], [678, 0.95], [678, 0.95], [712, 1.0], [712, 1.0], [749, 1.07], [749, 1.07], [769, 1.11], [769, 1.11], [787, 1.49], [787, 1.49], [823, 1.33], [823, 1.33], [835, 1.37], [835, 1.37], [879, 1.51], [879, 1.51], [907, 1.21], [907, 1.21], [923, 1.17], [923, 1.17], [937, 1.2], [937, 1.2], [959, 1.09], [959, 1.09], [979, 1.02], [979, 1.02], [996, 1.3], [996, 1.3], [1070, 0.97], [1070, 0.97], [1089, 0.97], [1089, 0.97]]}, {"at": "q = (1/2, 1/2, 1/2)", "percent_of_zone": 50.0, "modes_as_cm-1_and_gruneisen_parameter": [[88, 0.8], [89, 1.7], [112, 0.2], [132, 0.5], [140, 1.5], [145, 0.7], [150, 0.5], [154, -0.1], [167, 0.2], [182, 0.38], [189, 0.64], [199, 0.71], [212, 0.6], [215, 0.6], [221, 0.54], [225, 0.39], [229, 0.54], [244, 0.49], [251, 0.56], [264, 0.47], [267, 0.52], [273, 0.22], [288, 0.68], [296, 0.55], [301, 0.17], [305, 0.63], [327, 0.09], [330, 0.34], [341, 0.53], [346, 0.49], [360, 0.75], [373, 0.76], [385, 0.76], [390, 0.69], [398, 0.37], [400, 0.37], [413, 0.35], [414, 0.54], [426, 0.36], [430, 0.55], [442, 0.44], [444, 0.36], [452, 0.43], [460, 0.87], [464, 0.38], [470, 0.6], [472, 0.56], [493, 0.55], [508, 0.57], [530, 0.65], [552, 0.74], [564, 0.7], [580, 0.72], [589, 0.7], [606, 0.89], [618, 0.74], [639, 0.84], [656, 0.76], [682, 0.98], [692, 0.85], [726, 1.03], [732, 0.94], [743, 1.07], [749, 1.08], [777, 1.19], [777, 1.14], [798, 1.35], [801, 1.32], [814, 1.35], [818, 1.34], [842, 1.48], [843, 1.48], [873, 1.25], [884, 1.21], [899, 1.28], [911, 1.19], [924, 1.28], [931, 1.26], [937, 1.21], [949, 1.17], [954, 1.14], [963, 1.04], [963, 1.18], [993, 1.15], [1004, 1.05], [1025, 1.25], [1054, 1.05], [1058, 1.03], [1076, 0.98], [1088, 0.98]]}]}, "structure": {"cell": {"a": 14.338, "b": 5.599, "c": 9.679, "beta": 111.99}, "sites": [["Ca", "4a", 0, 0.2361, 0], ["Ca", "4a", 0.1093, 0.2464, 0.6957], ["Si", "4a", 0.0571, 0.1941, 0.3511], ["Si", "4a", 0.2538, 0.0034, 0.061], ["Si", "4a", 0.2552, 0.2904, 0.3159], ["Si", "4a", 0.3549, 0.4977, 0.124], ["Si", "4a", 0.3618, 0.208, 0.866], ["N", "4a", 0.1283, 0.0098, 0.4944], ["N", "4a", 0.1306, 0.3437, 0.271], ["N", "4a", 0.2949, 0.258, 0.1677], ["N", "4a", 0.295, 0.017, 0.4138], ["N", "4a", 0.3027, 0.2476, 0.6737], ["N", "4a", 0.3331, 0.4859, 0.9329], ["N", "4a", 0.4803, 0.4968, 0.7155], ["N", "4a", 0.4861, 0.1395, 0.9275]], "relaxed_in": "r²SCAN", "starting_structure": "a calculated one from the Materials Project"}, "ground_state": {"method": "r²SCAN", "program": "dft", "energy_above_hull_meV_per_atom": 0, "magnetic_order": "none"}, "notes_on_the_results": {"notes": ["As a check, a set that samples the zone more coarsely (one special wavevector, in a supercell of 60 atoms) gives a mean coefficient of 2.4 × 10⁻⁶/K and a mean Grüneisen parameter of 0.60, both at 300 K. In one direction the two sets' coefficients differ by up to 0.3 × 10⁻⁶/K. Both sets were chosen by the learned potentials PET-OMAD and PET-MAD, which give 2.6 and 3.0 × 10⁻⁶/K for the mean coefficient at 300 K, on structures that the potentials relaxed and DFT didn't.", "In the coarser set of wavevectors, the Grüneisen parameters of the groups of modes differ by up to 0.04, and their mean frequencies by up to 1%.", "Modes with a negative Grüneisen parameter cancel 3% of what the rest adds to the mean coefficient. In the coarser set that share is 8%.", "In so low a symmetry the expansion's principal directions needn't be the cell's axes. That of the lowest coefficient lies at 90° to a, 0° to b and 90° to c, and that of the highest at 62° to a, 90° to b and 50° to c. At the rate that holds at 300 K, β changes by −0.02° for each 1000 K.", "In DFT the crystal has no imaginary mode at the wavevectors that were calculated for these numbers, near the volume that zero-point motion gives it. It is stable throughout the zone in the learned potentials PET-OMAD, PET-MAD and PET-OMat, on structures that the potentials relaxed and DFT didn't.", "A separate calculation of its harmonic spectrum, by frozen waves, found no imaginary mode at its own wavevectors."]}, "run_times": {"this_property": ["The learned potential PET-OMAD, relaxation, and quasi-harmonic phonons in supercells (30-atom unit cell): 3.4 min on 16 vCPUs (AMD EPYC).", "The learned potential PET-MAD, relaxation, and quasi-harmonic phonons in supercells (30-atom unit cell): 9.3 min on 16 vCPUs (AMD EPYC).", "The learned potential PET-OMat, relaxation, and quasi-harmonic phonons in supercells (30-atom unit cell): 3.9 min on 16 vCPUs (AMD EPYC).", "r²SCAN single point, 1558 runs: from 6 s (30 atoms, 72 k-points) to 45 s (60 atoms, 16 k-points) on 16 vCPUs, summing to 6.4 h.", "Together these used 106 vCPU-hours."]}}